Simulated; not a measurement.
{"formula": "Sr2BiVO6", "space_group": "Cmc2_1", "property": "large polarons", "method": {"name": "r²SCAN, by Fröhlich's model and Feynman's solution of it, from the band masses, the Born charges and the vibrations at Γ", "program": "dft", "known_error": "In our tests on six simple semiconductors and halides, the electrons' coupling lay within 20% of the value that follows from measurements in five (listed by Devreese, arXiv:cond-mat/0004497) and was half of it in CuCl (whose measured phonon we took from memory), and holes, edges of d or f bands and compounds of Pb, Bi or Po weren't tested."}, "notes": ["Spin–orbit coupling is left out. Where an edge is made of the levels of Bi, other than s levels, it can change that carrier's mass severalfold, and the other values change with the mass.", "Masses are in electron masses, at the polar phonons' energy from each band edge, and α is the Fröhlich coupling. The model leaves out short-range forces, which can trap a carrier whatever its α.", "Here k is in the reciprocal vectors of the cell that is given.", "The remaining notes are on the crystal's structure and ground state.", "With spin–orbit coupling a gap in r²SCAN is usually too narrow, so it needn't be nearer the real one than the gap without."], "values": {"electron_frohlich_coupling": null, "electron_polaron_binding_meV": null, "electron_polaron_mass_m_e": null, "hole_frohlich_coupling": 9.08, "hole_polaron_binding_meV": null, "hole_polaron_mass_m_e": null, "mean_longitudinal_polar_phonon_meV": 48}, "structure": {"cell": {"a": 9.411, "b": 12.299, "c": 5.716}, "sites": [["Sr", "8b", 0.1968, 0.1094, 0], ["Bi", "4a", 0, 0.4164, 0.0179], ["V", "4a", 0, 0.1846, 0.4513], ["O", "4a", 0, 0.0552, 0.336], ["O", "4a", 0, 0.1874, 0.7507], ["O", "8b", 0.1431, 0.4951, 0.7572], ["O", "8b", 0.1475, 0.2456, 0.3352]], "relaxed_in": "r²SCAN", "starting_structure": "a calculated one from the Open Quantum Materials Database"}, "ground_state": {"method": "r²SCAN", "program": "dft", "energy_above_hull_meV_per_atom": 0, "magnetic_order": "none"}, "notes_on_the_results": {"notes": ["ε∞ is 3.64 and ε₀ is 11.6, and 1/ε∞ − 1/ε₀, as a mean over directions, is 0.187. The longitudinal polar modes that screen most lie between 18 and 107 meV. One mean stands for them only roughly.", "Electrons, at the zone-boundary point k = (0.5, 0.5, 0): the conductivity mass is 12, and α uses ⟨√m⟩² = 8.1. Summed over the polar modes, α is 9.45, and with a mean phonon of 48 meV the length √(ħ/2mω) is 3.1 Å. The polaron is bound by 592 meV, and its mass is 1400. With the band's anisotropy, the coupling adds to the polaron's mass, to first order, as α = 11.97 would in a round band. By direction and band, the masses run from about 3.0 to 42 or more, so one mass stands for them only roughly. The polaron's binding and mass are unsure, since so strongly coupled a carrier may well trap itself and hop, which a large polaron's model doesn't describe. The conductivity mass and the polaron's mass are unsure, since they depend on how the band is interpolated and averaged between the calculated directions. None of these numbers for the electrons counts as a value, since in some directions their band turns back short of the energy at which its mass is fitted, so that the fitted masses jump from one direction to the next, and since in r²SCAN another valley at a point near k = (0.46, 0.01, 0.35), or a flat stretch of the band, lies within 0.05 eV of their edge, and the model leaves that out.", "Holes, at the zone-boundary point k = (0, 1, 0): the conductivity mass is 4.8, and α uses ⟨√m⟩² = 7.3. Summed over the polar modes, α is 9.08, and with a mean phonon of 47 meV the length √(ħ/2mω) is 3.4 Å. The polaron is bound by 542 meV, and its mass is 790. With the band's anisotropy, the coupling adds to the polaron's mass, to first order, as α = 14.66 would in a round band. By direction and band, the masses run from about 1.6 to 46 or more, so one mass stands for them only roughly. The polaron's binding and mass count as no value, since so strongly coupled a carrier may well trap itself and hop, which a large polaron's model doesn't describe. Many carriers would lie further from the edge than the band was followed, so the conductivity mass and the polaron's mass are rough. At the zone-boundary point k = (0.5, 0.5, 0) the valence bands are within 0.03 eV of this edge, which a parabola with that conductivity mass wouldn't be, so the holes' values are rough.", "Each band within 0.12 eV of an edge is calculated out to 0.4 Å⁻¹ from it, and interpolated smoothly between the calculated directions. The conductivity mass is from the carriers' mean squared speed in those bands, by Boltzmann's weights. Their kT is set to two fifths of the phonons' energy, so that a parabolic band's current would be carried at that energy.", "For the coupling and the range of masses, a band is taken as a parabola in each direction, which understates α and the polaron's mass where it flattens further out. Where it doesn't reach the phonons' energy, the parabola is fitted where it comes nearest to that, and is rough. In the coupling, a split-off band counts by its Boltzmann factor at 300 K, or is left out if it's over 0.04 eV away and flat in some direction. A polaron's mass is the conductivity mass times the factor that Feynman's whole solution gives for the ellipsoid that best fits its band.", "The remaining notes are on the crystal's structure and ground state.", "Without spin–orbit coupling, a wide gap in r²SCAN of an oxide of Bi is typically within about 10% of the measured edge of absorption."]}, "run_times": {"this_property": ["r²SCAN DFPT Γ-point phonons, permittivity and Born charges with their ground state (20 atoms, 32 k-points, further k-points of its own for the field's response): 60 s on 16 vCPUs (AMD EPYC).", "r²SCAN single point with band energies, 2 runs (20 atoms, 32 k-points): 19 s (bands at 56 k-points) and 24 s (bands at 91 k-points) on 16 vCPUs (AMD EPYC).", "r²SCAN single point with band energies, 2 runs (20 atoms, 32 k-points, bands at 19 k-points): 26 to 27 s each on 4 vCPUs (AMD EPYC).", "Together these used 31 vCPU-minutes."]}}